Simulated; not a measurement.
{"formula": "BaRuF6", "space_group": "P-1", "property": "band gap", "method": {"name": "HSE06, without phonons or spin–orbit coupling", "program": "dft", "known_error": "In our one test on a magnet of a 4d or 5d metal HSE06's gap was about 2 eV wider than the measured one, and in 44 magnetic insulators of 3d metals it missed by 0.7 eV on average."}, "notes": ["The least direct gap is taken within one spin.", "Coordinates of k are in the reciprocal axes of the conventional cell.", "The remaining notes are on the crystal's structure and ground state.", "r²SCAN can choose the wrong magnetic order, or give one to a crystal that really has none."], "caution": "The crystal's structure or ground state is in some doubt; see the notes after the results.", "values": {"band_gap_eV": 2.41, "gap_type": "indirect", "valence_top_at": "zone-boundary point k = (0.5, 0, 0)", "conduction_bottom_at": "zone-boundary point k = (0.5, −0.5, 0)", "least_direct_gap_eV": 2.48, "least_direct_gap_at": "zone-boundary point k = (0.5, −0.5, 0)"}, "structure": {"cell": {"a": 4.824, "b": 4.858, "c": 5.02, "alpha": 97.83, "beta": 98.12, "gamma": 98.01}, "sites": [["Ba", "1a", 0, 0, 0], ["Ru", "1h", 0.5, 0.5, 0.5], ["F", "2i", 0.1774, 0.272, 0.5731], ["F", "2i", 0.2637, 0.5683, 0.1764], ["F", "2i", 0.429, 0.8266, 0.7348]], "relaxed_in": "r²SCAN", "starting_structure": "a calculated one from the Alexandria database"}, "ground_state": {"method": "r²SCAN", "program": "dft", "energy_above_hull_meV_per_atom": 0, "band_gap_eV": 0.56, "magnetic_order": "ferromagnetic", "kind_of_order_is_decided_in_this_method": false}, "notes_on_the_results": {"notes": ["Both edges belong to the minority spin.", "The remaining notes are on the crystal's structure and ground state.", "The crystal's relaxation began in space group R-3 with 8 atoms in the primitive cell, and didn't keep that symmetry.", "The magnetic order is undecided, since the lowest states are too close to rank with confidence.", "The ground state leaves out spin–orbit coupling, which is strong on Ru, and can change or remove the moments, and with them the order and any gap."]}, "run_times": {"this_property": ["HSE06 single point with band energies (8 atoms, 64 k-points, bands at 2 k-points, spin-polarised): 33 s on 16 vCPUs (AMD EPYC)."]}}